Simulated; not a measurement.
{"material": "amorphous Ge₂₉As₁₂Te₅₉", "family": "infrared chalcogenide glasses", "design": {"base": "Te", "second": "Ge", "second_percent": 29, "third": "As", "third_percent": 12, "fourth": null, "fourth_percent": 0}, "nominal_atomic_percent": {"As": 12.0, "Ge": 29.0, "Te": 59.0}, "method": "One cell of this glass, which learned potentials quenched from the melt and DFT then relaxed. One cell's values scatter about the glass's. The melts were cooled under a load, which was chosen to bring six trial glasses near their measured densities. So fast a quench leaves more disorder than a real glass has, and the composition may really crystallise or unmix. VASP then calculated the cells in r²SCAN+rVV10 at one k-point, without spin. A cell counts as relaxed if no force is over 0.15 eV/Å. A learned potential proposes how the ions follow a strain or a field, and directions in which it slides are pinned. That can leave one cell's modulus a fifth too high. The moduli are Voigt's averages, an upper bound. Neighbours are counted within 0.4 Å of the sum of their covalent radii but not across four-membered rings, and their means are over the atoms. The mean bond length averages each kind of bond's median. The formation energy is from the elements' crystals and molecules, whose runs had their own cutoff and k-meshes, with no correction. The electrons' responses are plain r²SCAN's. The spectrum is of independent electrons on a finer mesh, with the empty bands raised by HSE06's shift. Tauc's line is fitted where α is 100,000 to 400,000 per cm. The index is at 1550 nm, from that spectrum alone. The index leaves out the defects' absorption, below the Tauc gap or under 0.25 eV in r²SCAN. A nearly gapless cell's index can be a fifth from the others'.", "check_against_measurements": {"summary": "Against measurements on chalcogenide films and glasses, this method's mean error, and its root-mean-square error in a change, were: density 3% low and 4% (32 cases, and 1 with no value); Young's modulus 14% low and 20% (32 cases); index 7% high and 11% (18 cases); dielectric constant κ 4% high and 24% (8 cases, and 2 with no value); Tauc gap 22% low and 29% (27 cases). Over amorphous materials of all sorts, they were 1% high and 2% for 50 bond lengths, and 1% high and 13% for 53 coordination numbers. Between like materials the Tauc gap did no better than predicting no change. There were too few cases to judge dielectric constant κ. No formation energy or thermal conductivity was compared.", "properties": {"density": {"bar": "met", "least_change_taken_as_resolved": "10%"}, "Young's modulus": {"bar": "missed, with an error in a change of 20%, against a bar of 13% and 44% for predicting no change", "least_change_taken_as_resolved": "22%"}, "refractive index": {"bar": "missed, with an error in a change of 11%, against a bar of 3.5% and 22% for predicting no change", "least_change_taken_as_resolved": "13%"}, "mean bond length": {"bar": "missed, with an error in a change of 2.7% among films, against a bar of 2% and 22% for predicting no change", "least_change_taken_as_resolved": "4%"}, "mean coordination number": {"bar": "missed, with an error in a change of 13% (15% among films), against a bar of 10% and 69% for predicting no change", "least_change_taken_as_resolved": "17%"}}, "failed": {"Tauc gap, between like materials": "an error in a change of 29%, against a bar of 9% and 24% for predicting no change"}}, "atoms_in_the_cell": {"As": 12, "Ge": 29, "Te": 59}, "density_g_per_cm3": 5.349, "youngs_modulus_gpa": 23.103, "mean_coordination": 2.76, "mean_bond_length_angstrom": 2.647, "formation_energy_ev_per_atom": 0.064, "static_dielectric_constant": 25.36, "refractive_index": 4.218, "tauc_gap_ev": 0.7, "bulk_modulus_gpa": 17.096, "shear_modulus_gpa": 9.062, "electronic_dielectric_constant": 14.732, "hse06_gap_between_levels_at_gamma_ev": 0.963, "failures": [], "structure_from_the_learned_potential": {"cubic_cell_side_angstrom": 14.77, "positions_angstrom": {"As": [[7.934, 13.036, 4.226], [11.464, 5.256, 6.082], [7.566, 8.827, 10.845], [0.57, 1.094, 2.914], [2.325, 4.505, 13.213], [13.68, 8.016, 3.835], [13.203, 9.171, 6.008], [0.391, 8.477, 7.396], [14.474, 9.887, 9.316], [0.565, 6.483, 4.808], [7.438, 9.098, 13.324], [9.024, 7.306, 14.263]], "Ge": [[6.812, 6.713, 4.221], [11.037, 11.932, 14.485], [9.906, 13.841, 8.482], [13.057, 4.53, 1.838], [8.222, 10.147, 7.502], [7.256, 12.2, 0.714], [14.443, 6.317, 8.523], [1.909, 3.12, 3.391], [0.599, 5.14, 2.764], [8.342, 3.96, 6.622], [12.221, 2.202, 9.055], [11.99, 4.468, 12.837], [4.593, 12.503, 7.153], [12.03, 10.914, 8.388], [8.444, 3.446, 14.095], [11.397, 7.698, 6.669], [3.777, 10.069, 9.826], [1.635, 3.079, 9.516], [0.976, 11.622, 5.533], [13.097, 13.966, 11.324], [0.605, 11.087, 2.198], [4.451, 6.161, 2.144], [4.765, 4.344, 5.771], [4.116, 11.736, 3.291], [1.589, 9.754, 10.882], [2.515, 2.501, 14.604], [11.995, 8.58, 0.604], [4.651, 1.81, 11.588], [3.48, 10.463, 14.476]], "Te": [[14.673, 1.612, 8.273], [13.19, 1.968, 4.154], [2.484, 12.648, 1.259], [1.683, 13.452, 10.706], [2.195, 5.502, 8.75], [5.079, 7.959, 13.602], [0.633, 12.299, 8.245], [11.33, 4.621, 8.892], [11.448, 0.651, 7.125], [10.852, 3.007, 0.111], [10.813, 8.537, 9.067], [1.34, 7.561, 12.171], [7.393, 11.35, 10.042], [6.452, 11.251, 5.553], [5.586, 11.934, 13.535], [7.468, 5.495, 0.574], [7.732, 6.667, 6.84], [2.817, 2.648, 5.797], [5.128, 8.984, 1.568], [9.117, 13.671, 14.418], [13.829, 12.415, 3.768], [4.487, 12.49, 10.464], [11.543, 1.39, 11.395], [0.857, 11.549, 12.62], [2.936, 13.432, 5.086], [0.498, 3.198, 11.827], [9.439, 8.557, 5.206], [4.716, 4.342, 12.163], [10.024, 11.964, 6.639], [13.629, 7.384, 10.952], [11.444, 0.028, 3.03], [8.314, 10.121, 1.939], [3.739, 1.488, 9.179], [7.942, 0.585, 5.503], [0.039, 1.99, 0.49], [9.205, 1.607, 3.163], [2.024, 6.708, 1.282], [1.866, 9.594, 3.953], [14.551, 9.633, 0.24], [9.914, 6.165, 12.05], [10.951, 12.414, 10.493], [3.777, 9.905, 7.258], [7.447, 14.615, 8.738], [4.049, 2.874, 1.926], [14.028, 4.669, 6.167], [5.127, 7.882, 10.412], [12.978, 13.599, 14.045], [6.026, 13.717, 2.498], [11.048, 9.76, 13.025], [11.641, 6.33, 3.34], [6.861, 3.937, 4.214], [8.347, 3.843, 11.503], [6.032, 4.461, 8.077], [7.102, 0.856, 11.722], [4.119, 6.718, 4.909], [10.947, 11.116, 2.246], [3.41, 0.39, 13.396], [6.762, 1.545, 14.536], [13.35, 6.174, 14.454]]}}, "structure_relaxed_by_dft": {"cubic_cell_side_angstrom": 14.843, "positions_angstrom": {"As": [[7.914, 13.086, 4.22], [11.538, 5.257, 6.23], [7.608, 8.557, 10.896], [0.675, 1.044, 2.892], [2.4, 4.551, 13.335], [13.787, 7.96, 3.824], [13.261, 9.192, 5.95], [0.508, 8.729, 7.251], [14.569, 10.109, 9.171], [0.65, 6.51, 4.842], [7.481, 9.083, 13.353], [9.008, 7.295, 14.393]], "Ge": [[6.862, 6.738, 4.122], [10.993, 11.911, 14.592], [9.873, 13.836, 8.509], [13.241, 4.452, 1.834], [8.326, 10.081, 7.641], [7.189, 12.246, 0.605], [0.097, 6.592, 8.43], [2.042, 3.074, 3.361], [0.683, 5.084, 2.825], [8.449, 3.993, 6.368], [12.3, 2.194, 9.164], [12.022, 4.486, 13.088], [4.752, 12.68, 7.286], [12.015, 10.951, 8.427], [8.434, 3.405, 14.159], [11.459, 7.738, 6.705], [3.747, 10.38, 10.046], [1.71, 3.147, 9.583], [1.197, 11.774, 5.541], [12.805, 13.969, 11.603], [0.668, 11.166, 2.261], [4.603, 6.522, 2.233], [4.853, 4.399, 5.748], [4.201, 11.907, 3.278], [1.489, 9.929, 10.899], [2.611, 2.476, 14.641], [12.008, 8.579, 0.729], [4.68, 1.771, 11.549], [3.486, 10.535, 14.502]], "Te": [[14.764, 1.7, 8.355], [13.442, 1.967, 4.214], [2.51, 12.748, 1.237], [0.494, 13.782, 10.879], [2.452, 5.523, 8.729], [5.061, 8.022, 13.553], [0.581, 12.391, 8.094], [11.239, 4.566, 8.97], [11.592, 0.545, 7.287], [10.822, 3.018, 0.25], [10.656, 8.64, 9.026], [1.213, 7.578, 11.966], [7.651, 11.064, 10.136], [6.485, 11.348, 5.605], [5.519, 12.036, 13.438], [7.332, 5.466, 0.452], [7.935, 6.7, 6.75], [2.94, 2.658, 5.785], [5.18, 9.231, 1.586], [9.12, 13.684, 14.376], [13.991, 12.445, 3.936], [4.057, 12.821, 10.696], [11.712, 1.486, 11.608], [0.435, 11.547, 12.685], [3.064, 13.633, 5.176], [0.548, 3.331, 11.87], [9.592, 8.552, 5.095], [4.691, 4.327, 12.128], [10.049, 11.975, 6.636], [13.681, 6.978, 10.699], [11.617, 0.02, 3.266], [8.36, 10.274, 1.998], [3.757, 1.534, 9.132], [8.061, 0.534, 5.561], [0.131, 1.905, 0.447], [9.35, 1.597, 3.262], [2.092, 6.765, 1.396], [1.995, 9.707, 4.035], [14.567, 9.677, 0.386], [9.974, 6.118, 12.21], [10.879, 12.371, 10.605], [3.95, 10.068, 7.475], [7.353, 14.336, 8.787], [4.159, 2.784, 1.865], [14.16, 4.886, 6.471], [4.998, 8.019, 10.598], [12.977, 13.6, 14.213], [6.064, 13.865, 2.447], [11.111, 9.699, 13.184], [11.82, 6.2, 3.42], [6.826, 3.961, 4.05], [8.421, 3.785, 11.55], [6.229, 4.405, 7.995], [7.127, 0.781, 11.699], [4.229, 6.855, 5.065], [11.003, 11.279, 2.299], [3.257, 0.402, 13.237], [6.742, 1.483, 14.506], [13.418, 6.276, 14.575]]}}, "run_times": ["melt and quench on a learned NEP in LAMMPS, and an anneal on PET-MAD-S 1.6, 6 runs (100 atoms): 785 to 824 s each on 4 vCPUs (AMD EPYC).", "r²SCAN+rVV10 relaxation in VASP, 6 runs (100 atoms): 827 to 2,370 s each on 16 vCPUs (AMD EPYC, Intel Xeon).", "r²SCAN response to a field in VASP, 3 runs (100 atoms): 1,444 to 4,197 s each on 16 vCPUs (Intel Xeon).", "r²SCAN+rVV10 force constants in VASP, 3 runs (100 atoms): 592 to 845 s each on 16 vCPUs (AMD EPYC, Intel Xeon).", "r²SCAN+rVV10 elastic constants in VASP, 6 runs (100 atoms): 971 to 2,530 s each on 16 vCPUs (AMD EPYC, Intel Xeon).", "HSE06 levels in VASP, 4 runs (100 atoms): 169 to 253 s each on 16 vCPUs (AMD EPYC, Intel Xeon).", "r²SCAN optical spectrum in VASP, 4 runs (100 atoms): 366 to 1,021 s each on 16 vCPUs (AMD EPYC, Intel Xeon).", "r²SCAN response to a field in VASP, with no result: 94 s on 16 vCPUs (AMD EPYC)."]}